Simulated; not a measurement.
{"material": "W₅Si₃ on Ga₂AsSb(001)", "family": "metallic compounds on III–V and II–VI semiconductors", "design": {"semiconductor": "Ga2AsSb", "face": "(001)", "contact": "W5Si3"}, "name": "W₅Si₃ on Ga₂AsSb(001)", "semiconductor": "Ga2AsSb", "semiconductor_face": "(001)", "contact": "W5Si3", "contact_structure": "W₅Si₃ type", "contact_space_group": "I4/mcm", "spin": "none, so any magnetic order is left out", "terminating_element": null, "segregated_element": null, "method": "Periodic cells of alternating semiconductor and contact, each with two interfaces and its own orientation of the contact, which takes the strain. The learned potential PET-MAD chose each cell's endings and arrangement. Our DFT code then relaxed all but the semiconductor's middle in r²SCAN (PAW, 480 eV). A barrier joins r²SCAN's Fermi level to the bulk's HSE06 band edges through the electrostatic potential in that middle, with spin–orbit coupling in the valence edge. It and the interface energy are means of the cell's two interfaces. The interface energy is against the bulk semiconductor and the strained contact, whose strain energy is the learned potential's, at the chemical potentials given, which are in the middle of any range that is left free, and against the pure element for any added atoms. That with no reservoir has each cell at the potentials that favour it least, of those that the two crystals allow with the difference between the two mixed elements held as given. A relaxation has settled once its forces are under 0.12 eV/Å and the next step promises under 0.03 eV, or once they are under 0.35 eV/Å and two steps have gained under 0.03 eV.", "check_against_measurements": {"summary": "This method failed its comparison with measurements on such contacts. Against 47 published barriers of cleanly laid contacts on III–V crystals, nearly all pure metals and two on an antimony-covered face, it was 0.30 eV off (root mean square), and 0.19 eV too low on average. The difference between two contacts on one crystal was 0.22 eV off, which is worse than the 0.17 eV of predicting none, though the difference between two semiconductors under one metal did beat that. These compounds, the ordered alloys and interface energies are unchecked. So these values are this method's, and aren't known to be a real contact's.", "properties": {}}, "notes": ["with one cell, the barrier is that of the arrangement found, and another search could give a different one", "arsenic's chemical potential is against its layers as r²SCAN relaxed them, which lie much further apart than in grey arsenic", "every interface is clean and at 0 K; the search lets the outer 3 to 4 Å of each crystal mix, which for a reactive metal can take up most or all of the contact, as that may be only 11 Å thick", "the search is short and can miss the lowest arrangement, and the barriers have no image lowering or band bending", "the k-mesh is shifted to leave out the zone's centre, so states at a band's very edge aren't sampled; a negative barrier means that the Fermi level lies in the band, and its size is rough", "VASP supplied the band edges' small steps from the k-mesh to the true extrema, and the spin–orbit shift", "the two mixed elements' chemical potentials differ as the energies of formation of GaAs and GaSb do, or as nearly as the contact allows", "Ga₂AsSb is an ordered crystal, which stands for the alloy with equal parts", "a parent compound's calculated gap is 0.2 to 0.4 eV too narrow, so this crystal's is probably narrower than the real alloy's"], "caution": "Some of these results are doubtful; see the notes after them.", "electron_barrier_eV": 0.2, "hole_barrier_eV": 0.21, "hse06_band_gap_eV": 0.41, "interface_energy_J_per_m2": 1.4, "interface_energy_with_no_reservoir_J_per_m2": 1.57, "values_are": "means over the cells", "cells_without_a_result": 0, "barrier_standard_error_eV": 0.14, "barrier_standard_error_is": "from the 0.14 eV by which such a contact's cells usually scatter", "chemical_potentials_against_the_elements_eV": {"Ga": -0.2, "As": -0.63, "Sb": -0.2, "W": -0.13, "Si": -0.21}, "cells": [{"contact_face": "(100)", "contact_strains_percent": [-2.9, -5.5], "area_angstrom2": 87.2, "formula": "As20Ga46Sb21Si40W60", "electron_barrier_eV": 0.2, "hole_barrier_eV": 0.21, "interface_energy_J_per_m2": 1.4, "rough_electron_barriers_at_the_semiconductors_upper_and_lower_faces_from_the_field_in_its_middle_eV": [0.13, 0.27], "k_mesh": [4, 4, 1], "largest_force_eV_per_angstrom": 0.075, "relaxation_settled": true, "thickest_mixed_layer_angstrom": 0.1, "contact_atoms": 100, "contact_atoms_over_3.6_angstrom_from_the_semiconductors": 72, "structure_from_the_learned_potential": {"lattice_angstrom": [[4.176, 8.351, 0.0], [-8.351, 4.176, 0.0], [0.28, -1.383, 41.545]], "species": ["W", "W", "W", "W", "W", "W", "W", "Si", "Si", "Si", "Si", "W", "W", "W", "W", "Si", "Si", "Si", "Si", "W", "Ga", "Ga", "Ga", "Ga", "Ga", "Ga", "Sb", "Sb", "Sb", "Sb", "Sb", "Ga", "Ga", "Ga", "Ga", "Ga", "As", "As", "As", "As", "As", "Ga", "Ga", "Ga", "Ga", "Ga", "Sb", "Sb", "Sb", "Sb", "Sb", "Ga", "Ga", "Ga", "Ga", "Ga", "As", "As", "As", "As", "As", "Ga", "Ga", "Ga", "Ga", "Ga", "Sb", "Sb", "Sb", "Sb", "Sb", "Ga", "Ga", "Ga", "Ga", "Ga", "As", "As", "As", "As", "As", "Ga", "Ga", "Ga", "Ga", "Ga", "Sb", "Sb", "Sb", "Sb", "Sb", "Ga", "Ga", "Ga", "Ga", "Ga", "As", "As", "As", "As", "Sb", "Ga", "As", "Ga", "Ga", "Ga", "Ga", "Si", "Si", "Si", "Si", "W", "W", "W", "W", "W", "W", "W", "W", "Si", "Si", "Si", "Si", "W", "W", "W", "W", "W", "W", "Si", "Si", "Si", "Si", "W", "W", "W", "W", "W", "W", "Si", "Si", "Si", "Si", "W", "W", "W", "W", "W", "W", "W", "W", "Si", "Si", "Si", "Si", "W", "W", "W", "W", "W", "W", "Si", "Si", "Si", "Si", "W", "W", "W", "W", "W", "W", "Si", "Si", "Si", "Si", "W", "W", "W", "W", "W", "W", "W", "W", "Si", "Si", "Si", "Si"], "cartesian_positions_angstrom": [[-0.174, 3.16, -15.828], [-4.606, 9.932, -15.776], [-0.424, 7.873, -15.71], [-4.342, 5.204, -15.709], [-4.651, 2.458, -14.999], [-2.365, 1.335, -14.943], [-0.083, 0.213, -14.939], [1.788, 4.447, -14.746], [-4.47, 7.584, -14.757], [-2.383, 6.544, -14.701], [-0.29, 5.498, -14.663], [-6.432, 6.165, -14.329], [-2.502, 9.019, -14.3], [1.713, 6.898, -14.237], [-2.284, 4.122, -14.089], [-0.462, 2.331, -13.448], [-4.226, 10.761, -13.374], [0.003, 8.803, -13.322], [-4.773, 4.284, -13.289], [-1.92, 10.56, -12.286], [-7.072, 4.634, -12.249], [-2.624, 2.426, -12.075], [-2.185, 5.363, -11.876], [-6.261, 7.33, -11.895], [2.101, 5.705, -11.791], [-2.356, 8.058, -11.712], [-0.147, 2.055, -10.412], [-0.061, 6.303, -10.398], [-4.232, 6.313, -10.319], [-4.024, 10.412, -10.262], [-0.202, 10.488, -10.145], [-0.022, 4.205, -8.746], [-0.033, 0.016, -8.708], [0.018, 8.329, -8.652], [-4.084, 8.354, -8.616], [-4.188, 4.253, -8.613], [-6.298, 4.226, -7.29], [2.094, 4.172, -7.347], [2.091, 8.33, -7.289], [-2.077, 4.176, -7.296], [-2.041, 8.34, -7.236], [-2.085, 10.469, -5.908], [-6.27, 6.298, -5.911], [2.086, 6.238, -5.921], [-2.092, 2.083, -5.916], [-2.081, 6.245, -5.891], [-4.176, 2.088, -4.326], [-4.176, 6.264, -4.326], [-4.176, 10.439, -4.326], [0.0, 2.088, -4.326], [0.0, 6.264, -4.326], [-4.176, 4.176, -2.748], [-4.176, 8.351, -2.748], [0.0, 0.0, -2.748], [0.0, 4.176, -2.748], [0.0, 8.351, -2.748], [-6.264, 4.176, -1.374], [2.088, 4.176, -1.374], [2.088, 8.351, -1.374], [-2.088, 4.176, -1.374], [-2.088, 8.351, -1.374], [-2.088, 10.439, 0.0], [-6.264, 6.264, 0.0], [2.088, 6.264, 0.0], [-2.088, 2.088, 0.0], [-2.088, 6.264, 0.0], [-4.176, 2.088, 1.579], [-4.176, 6.264, 1.579], [-4.176, 10.439, 1.579], [0.0, 2.088, 1.579], [0.0, 6.264, 1.579], [-4.176, 4.176, 3.158], [-4.176, 8.351, 3.158], [0.0, 0.0, 3.158], [0.0, 4.176, 3.158], [0.0, 8.351, 3.158], [-6.264, 4.176, 4.531], [2.088, 4.176, 4.531], [2.088, 8.351, 4.531], [-2.088, 4.176, 4.531], [-2.088, 8.351, 4.531], [-2.097, 10.444, 5.926], [-6.35, 6.244, 5.915], [2.095, 6.287, 5.899], [-2.074, 2.065, 5.907], [-2.026, 6.278, 5.898], [-4.182, 6.259, 7.34], [-4.149, 2.085, 7.488], [-4.206, 10.434, 7.524], [-0.067, 1.99, 7.606], [0.06, 6.294, 7.549], [-3.964, 4.242, 8.934], [-8.102, 4.04, 9.262], [-4.372, 8.264, 8.953], [-0.248, 8.412, 9.12], [0.016, 4.16, 9.072], [-2.368, 8.397, 10.311], [-5.932, 4.125, 10.329], [-2.017, 4.572, 10.37], [-6.312, 8.013, 10.414], [0.722, 9.207, 11.613], [-2.084, 10.436, 11.638], [-4.648, 11.466, 11.716], [-6.083, 6.002, 11.873], [-2.235, 6.545, 11.886], [-2.102, 3.005, 12.186], [2.212, 5.429, 12.249], [0.281, 2.273, 13.363], [-0.292, 5.973, 13.372], [-4.434, 8.033, 13.417], [-3.915, 4.372, 13.428], [-0.731, 10.456, 13.953], [-3.473, 10.307, 13.953], [3.389, 8.401, 14.009], [0.729, 8.171, 14.111], [-5.558, 6.127, 14.514], [-2.812, 6.292, 14.524], [-1.357, 4.008, 14.563], [1.358, 4.252, 14.563], [-6.604, 3.962, 14.913], [-1.785, 8.461, 14.935], [-2.448, 1.882, 15.022], [2.429, 6.37, 15.044], [0.106, 1.733, 15.892], [-0.14, 6.486, 15.934], [-4.086, 3.811, 15.924], [-4.287, 8.599, 15.924], [-2.102, 10.385, 16.661], [2.074, 8.3, 16.736], [-4.19, 6.206, 16.708], [-0.014, 4.112, 16.735], [-2.109, 5.155, 16.732], [-6.274, 7.251, 16.721], [-0.025, 9.331, 16.693], [-4.178, 11.447, 16.675], [-6.171, 4.852, 17.439], [-1.995, 2.76, 17.476], [-2.208, 7.558, 17.448], [1.967, 5.467, 17.48], [-3.852, 9.492, 18.345], [0.313, 7.397, 18.371], [-4.533, 2.926, 18.353], [-0.336, 0.842, 18.361], [-3.457, 5.06, 18.922], [0.724, 2.979, 18.924], [-4.918, 7.348, 18.918], [-0.749, 5.256, 18.928], [-2.834, 11.524, 19.428], [1.336, 9.435, 19.445], [-1.371, 9.237, 19.432], [2.814, 7.15, 19.439], [-5.944, 5.308, 19.98], [-1.763, 3.215, 20.003], [-2.431, 7.096, 19.99], [1.739, 5.019, 20.001], [-4.081, 9.026, 20.869], [0.092, 6.941, 20.892], [-4.296, 3.379, 20.877], [-0.125, 1.288, 20.882], [-6.279, 7.248, 21.657], [-2.105, 5.156, 21.677], [-4.193, 11.424, 21.65], [-0.013, 9.333, 21.654], [-2.103, 10.377, 21.639], [2.072, 8.294, 21.668], [-4.192, 6.2, 21.661], [-0.015, 4.123, 21.673], [2.176, 5.893, 22.453], [-1.993, 7.973, 22.434], [-6.379, 4.426, 22.425], [-2.213, 2.343, 22.46], [0.324, 2.204, 23.29], [-3.852, 4.277, 23.33], [-4.533, 8.124, 23.295], [-0.353, 6.038, 23.339], [-3.478, 10.273, 23.839], [0.726, 8.175, 23.886], [3.435, 8.413, 23.878], [-0.723, 10.476, 23.835], [1.328, 4.214, 24.484], [-2.837, 6.284, 24.459], [-5.545, 6.116, 24.447], [-1.36, 4.027, 24.513], [2.449, 6.37, 24.969], [-1.852, 8.532, 24.926], [-6.523, 3.865, 24.916], [-2.457, 1.876, 24.998]]}, "structure_relaxed_in_r2scan": {"lattice_angstrom": [[4.176, 8.351, 0.0], [-8.351, 4.176, 0.0], [0.383, -1.353, 41.652]], "species": ["W", "W", "W", "W", "W", "W", "W", "Si", "Si", "Si", "Si", "W", "W", "W", "W", "Si", "Si", "Si", "Si", "W", "Ga", "Ga", "Ga", "Ga", "Ga", "Ga", "Sb", "Sb", "Sb", "Sb", "Sb", "Ga", "Ga", "Ga", "Ga", "Ga", "As", "As", "As", "As", "As", "Ga", "Ga", "Ga", "Ga", "Ga", "Sb", "Sb", "Sb", "Sb", "Sb", "Ga", "Ga", "Ga", "Ga", "Ga", "As", "As", "As", "As", "As", "Ga", "Ga", "Ga", "Ga", "Ga", "Sb", "Sb", "Sb", "Sb", "Sb", "Ga", "Ga", "Ga", "Ga", "Ga", "As", "As", "As", "As", "As", "Ga", "Ga", "Ga", "Ga", "Ga", "Sb", "Sb", "Sb", "Sb", "Sb", "Ga", "Ga", "Ga", "Ga", "Ga", "As", "As", "As", "As", "Sb", "Ga", "As", "Ga", "Ga", "Ga", "Ga", "Si", "Si", "Si", "Si", "W", "W", "W", "W", "W", "W", "W", "W", "Si", "Si", "Si", "Si", "W", "W", "W", "W", "W", "W", "Si", "Si", "Si", "Si", "W", "W", "W", "W", "W", "W", "Si", "Si", "Si", "Si", "W", "W", "W", "W", "W", "W", "W", "W", "Si", "Si", "Si", "Si", "W", "W", "W", "W", "W", "W", "Si", "Si", "Si", "Si", "W", "W", "W", "W", "W", "W", "Si", "Si", "Si", "Si", "W", "W", "W", "W", "W", "W", "W", "W", "Si", "Si", "Si", "Si"], "cartesian_positions_angstrom": [[-0.285, 3.127, -15.846], [-4.722, 9.924, -15.787], [-0.564, 7.837, -15.761], [-4.45, 5.167, -15.745], [-4.771, 2.417, -15.056], [-2.488, 1.293, -15.017], [-0.235, 0.152, -15.042], [1.667, 4.457, -14.772], [-4.595, 7.561, -14.8], [-2.501, 6.528, -14.684], [-0.41, 5.481, -14.714], [-6.584, 6.184, -14.359], [-2.616, 9.0, -14.357], [1.617, 6.93, -14.271], [-2.411, 4.113, -14.113], [-0.648, 2.246, -13.542], [-4.272, 10.786, -13.415], [-0.082, 8.818, -13.395], [-4.904, 4.238, -13.36], [-1.977, 10.411, -12.308], [-7.191, 4.512, -12.44], [-2.03, 2.805, -11.597], [-2.178, 5.375, -11.845], [-6.194, 7.32, -11.951], [2.113, 5.712, -11.809], [-2.267, 7.947, -11.757], [0.157, 2.094, -10.253], [-0.03, 6.234, -10.352], [-4.252, 6.305, -10.309], [-4.035, 10.434, -10.283], [-0.045, 10.478, -10.314], [0.013, 4.213, -8.604], [-0.01, -0.024, -8.648], [0.05, 8.368, -8.719], [-4.083, 8.369, -8.642], [-4.194, 4.174, -8.656], [-6.27, 4.199, -7.269], [2.14, 4.193, -7.281], [2.092, 8.338, -7.287], [-2.099, 4.179, -7.275], [-2.015, 8.356, -7.282], [-2.081, 10.446, -5.907], [-6.262, 6.284, -5.903], [2.092, 6.261, -5.9], [-2.092, 2.082, -5.91], [-2.08, 6.27, -5.904], [-4.176, 2.088, -4.326], [-4.176, 6.264, -4.326], [-4.176, 10.439, -4.326], [0.0, 2.088, -4.326], [0.0, 6.264, -4.326], [-4.176, 4.176, -2.748], [-4.176, 8.351, -2.748], [0.0, 0.0, -2.748], [0.0, 4.176, -2.748], [0.0, 8.351, -2.748], [-6.264, 4.176, -1.374], [2.088, 4.176, -1.374], [2.088, 8.351, -1.374], [-2.088, 4.176, -1.374], [-2.088, 8.351, -1.374], [-2.088, 10.439, 0.0], [-6.264, 6.264, 0.0], [2.088, 6.264, 0.0], [-2.088, 2.088, 0.0], [-2.088, 6.264, 0.0], [-4.176, 2.088, 1.579], [-4.176, 6.264, 1.579], [-4.176, 10.439, 1.579], [0.0, 2.088, 1.579], [0.0, 6.264, 1.579], [-4.176, 4.176, 3.158], [-4.176, 8.351, 3.158], [0.0, 0.0, 3.158], [0.0, 4.176, 3.158], [0.0, 8.351, 3.158], [-6.264, 4.176, 4.531], [2.088, 4.176, 4.531], [2.088, 8.351, 4.531], [-2.088, 4.176, 4.531], [-2.088, 8.351, 4.531], [-2.08, 10.442, 5.917], [-6.331, 6.241, 5.915], [2.101, 6.291, 5.892], [-2.069, 2.062, 5.901], [-2.018, 6.28, 5.901], [-4.167, 6.249, 7.346], [-4.141, 2.062, 7.478], [-4.188, 10.437, 7.49], [-0.058, 1.991, 7.588], [0.076, 6.32, 7.542], [-3.951, 4.214, 8.923], [-8.088, 4.038, 9.227], [-4.323, 8.278, 8.934], [-0.194, 8.414, 9.17], [0.046, 4.172, 9.019], [-2.337, 8.413, 10.316], [-5.927, 4.113, 10.313], [-1.979, 4.566, 10.332], [-6.282, 8.016, 10.365], [0.824, 9.217, 11.65], [-2.121, 10.454, 11.651], [-4.688, 11.467, 11.676], [-6.014, 6.009, 11.846], [-2.256, 6.533, 11.885], [-1.943, 2.982, 12.144], [2.187, 5.409, 12.224], [0.357, 2.309, 13.297], [-0.27, 5.926, 13.309], [-4.366, 8.005, 13.383], [-3.858, 4.35, 13.389], [-0.762, 10.497, 13.927], [-3.571, 10.324, 13.926], [3.322, 8.485, 13.923], [0.641, 8.163, 14.126], [-5.555, 6.111, 14.46], [-2.776, 6.293, 14.49], [-1.331, 3.963, 14.546], [1.366, 4.278, 14.57], [-6.638, 3.959, 14.889], [-1.841, 8.512, 14.918], [-2.507, 1.883, 15.019], [2.4, 6.427, 14.995], [0.082, 1.722, 15.803], [-0.156, 6.48, 15.881], [-4.093, 3.812, 15.878], [-4.311, 8.601, 15.89], [-2.125, 10.401, 16.666], [2.049, 8.312, 16.727], [-4.202, 6.201, 16.671], [-0.022, 4.099, 16.726], [-2.125, 5.149, 16.708], [-6.284, 7.234, 16.692], [-0.06, 9.323, 16.707], [-4.202, 11.466, 16.654], [-6.203, 4.852, 17.435], [-1.999, 2.762, 17.487], [-2.223, 7.56, 17.452], [1.944, 5.467, 17.475], [-3.87, 9.518, 18.325], [0.306, 7.409, 18.366], [-4.546, 2.925, 18.336], [-0.359, 0.841, 18.347], [-3.495, 5.054, 18.915], [0.695, 2.951, 18.932], [-4.914, 7.38, 18.909], [-0.756, 5.291, 18.926], [-2.839, 11.558, 19.442], [1.326, 9.461, 19.462], [-1.407, 9.23, 19.441], [2.786, 7.148, 19.445], [-5.955, 5.338, 20.002], [-1.779, 3.237, 20.018], [-2.455, 7.09, 20.01], [1.717, 5.016, 20.006], [-4.1, 9.035, 20.872], [0.076, 6.944, 20.884], [-4.316, 3.392, 20.882], [-0.14, 1.298, 20.887], [-6.283, 7.27, 21.67], [-2.121, 5.161, 21.686], [-4.214, 11.431, 21.683], [-0.03, 9.343, 21.688], [-2.12, 10.389, 21.672], [2.052, 8.298, 21.709], [-4.206, 6.211, 21.674], [-0.03, 4.129, 21.674], [2.148, 5.882, 22.523], [-2.019, 7.97, 22.506], [-6.396, 4.451, 22.51], [-2.219, 2.363, 22.525], [0.335, 2.231, 23.33], [-3.867, 4.308, 23.363], [-4.542, 8.111, 23.35], [-0.396, 6.016, 23.372], [-3.514, 10.283, 23.878], [0.671, 8.147, 23.917], [3.436, 8.46, 23.896], [-0.73, 10.504, 23.883], [1.324, 4.244, 24.533], [-2.844, 6.305, 24.502], [-5.576, 6.096, 24.502], [-1.403, 3.986, 24.554], [2.418, 6.409, 25.003], [-1.906, 8.602, 24.996], [-6.512, 3.818, 25.016], [-2.482, 1.842, 25.056]]}}], "notes_on_the_results": {"notes": ["at electron barriers under 0.19 eV the Fermi level is inside r²SCAN's own conduction band, whose electrons may hold the barrier up", "the search could add or remove atoms at the chemical potentials given, as if from a reservoir, and the interface energy includes what that gained; had the two crystals been their only source, with pure elements left over or the alloy's proportions shifted, the same cells would give 1.57 J/m², or less if those elements reacted in turn", "along (001) this ordered alloy is a stack of pure planes, and the search tried only three of each face's four endings, so which parent compound's layer meets the contact, and a surplus of up to a plane, may come from that limit or from only a slight preference"]}, "run_times": ["structure search with the learned potential PET-MAD (187 atoms): 1,286 s on 16 vCPUs (AMD EPYC).", "r²SCAN relaxation in our DFT code (187 atoms): 510 s on 16 vCPUs (AMD EPYC).", "r²SCAN single point in our DFT code (187 atoms): 1,233 s on 60 vCPUs (Intel Xeon)."]}